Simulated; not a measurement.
{"formula": "Li2TaNbO6", "space_group": "R3", "property": "point defect", "of": {"defect": "Ti on Nb's site"}, "method": {"name": "HSE06 supercell at one k-point, with the atoms relaxed from where r²SCAN left them after a search in PBEsol, and corrected for its size, with r²SCAN's changes of energy in a larger supercell of 190 atoms", "program": "VASP 6.6.1, with our DFT code for the band gap and the permittivities, and pydefect 0.10.1 for the correction", "known_error": "Only two deep acceptors' levels were checked, which were 0.06 and 0.13 eV deeper than measured; those tests had no larger supercell and no relaxation in the hybrid."}, "notes": ["Charges from +3 to −1 were calculated, in a supercell of 80 atoms whose images lie 10.3 Å apart. There, at one mean-value k-point, away from Γ, VASP relaxed 29 defect structures with PBEsol, and then, with r²SCAN, the best at each charge that the defect held. A relaxation stops, often at its first step in the second functional, once it is predicted to gain under 4 meV more in the first or 8 meV in the second, and that gain is counted. One that runs out of steps may have up to 50 meV left. The size correction (after Kumagai and Oba) uses a static permittivity of 29 to 41 by axis.", "Where Ti has a partly filled d or f shell, its levels are less sure, since its starting structures and spins are r²SCAN's, and a hybrid too can misplace such a shell.", "This Ti has no valence electron left to give once the defect's charge is −1, so at +3 the further holes are on the host's atoms, some of which may have formed a new bond. Only the nearest neighbours are listed, so longer bonds may be left out.", "In such a compound of Nb and Ta, HSE06's gap may be too wide as well as too narrow, and the levels' depths err with it.", "The remaining notes are on the crystal's structure and ground state.", "In a wide-gap oxide of Ti, V, Nb, Ta, Mo or W, the gap in r²SCAN is typically 0 to 15% below the measured edge of absorption, by our tests."], "caution": "Some of these results are doubtful; see the notes after them.", "values": {"host_band_gap_eV": 5.15, "stable_charges": null, "transition_levels": [{"charges": "+3/+2", "above_valence_band_eV": 1.22, "below_conduction_band_eV": 3.93}, {"charges": "+2/-1", "above_valence_band_eV": null, "below_conduction_band_eV": null}]}, "structure": {"cell": {"a": 5.136, "c": 13.84}, "sites": [["Li", "3a", 0, 0, 0], ["Li", "3a", 0, 0, 0.4965], ["Ta", "3a", 0, 0, 0.7152], ["Nb", "3a", 0, 0, 0.2159], ["O", "9b", 0.0456, 0.3437, 0.7814], ["O", "9b", 0.0466, 0.7029, 0.2817]], "relaxed_in": "r²SCAN", "starting_structure": "an ordered model of a disordered alloy, made by putting other elements into a structure from the Materials Project or the Crystallography Open Database and relaxing it with the learned potential PET-OMat"}, "ground_state": {"method": "r²SCAN", "program": "our DFT code", "energy_above_hull_meV_per_atom": 2, "magnetic_order": "none"}, "notes_on_the_results": {"notes": ["VASP then relaxed the perfect cell and six of the defect's structures in HSE06, on the same lattice. The perfect cell's atoms moved by up to 0.02 Å, which gained 0.12 eV, and the defect's structures were given the same moves beforehand. The valence-band top is the perfect cell's highest level, moved by r²SCAN's step from its k-point to the true top. The gap of 5.15 eV is HSE06's by our DFT code on r²SCAN's structure, plus the 0.05 eV by which relaxing widened it at the cell's k-point. These values leave out spin–orbit coupling, which narrows the ground state's gap by 0.07 eV.", "The study in r²SCAN has these doubts. The closed shell at a charge of +1 came out unstable beside a stable open one, from whose structure it wasn't started. So a lower form or spin of it may have been missed, and its energy and levels aren't settled. The hybrid started only from its structures, so a level beside a charge of +1 isn't settled here either.", "With r²SCAN, VASP also relaxed the states that are stable or nearly so in a larger supercell, of 190 atoms whose images lie 13.7 Å apart, and corrected them likewise. That changed their energies by +0.10 eV at +3, +0.03 eV at +2, +0.04 eV at +1, +0.01 eV at 0 and +0.01 eV at −1. HSE06 wasn't run in that cell, and its energies at those charges are given the same changes.", "As the Fermi level rises through the gap, the defect's charge seems to go from +3 to +2, then −1. (+3/+2) lies 1.22 eV above the valence-band top and 3.93 eV below the conduction-band bottom. (+2/−1) isn't settled, and came out 1.26 eV above the valence-band top and 3.89 eV below the conduction-band bottom. It takes more than one electron at once (negative U), and there the charge +1 lies 0.06 eV higher and 0 lies 0.27 eV higher.", "Counting from the valence-band top, the study from r²SCAN's energies, in HSE06's gap of 5.10 eV on r²SCAN's structure, has (+3/+2) at 1.00 eV; (+2/−1) at 1.18 eV. Not all of that study's levels are settled.", "At a charge of −1, it has 6 O at 1.86 to 2.11 Å, where Nb had 6 O at 1.88 to 2.10 Å. At a charge of +2, with one unpaired electron and 90% of the atoms' spin on two O, it has 6 O at 1.79 to 2.21 Å, where Nb had 6 O at 1.88 to 2.10 Å, and lies 0.4 Å off the site, and one O atom has moved 1.2 Å off its site. At a charge of +3, it has 5 O at 1.76 to 2.05 Å, where Nb had 6 O at 1.88 to 2.10 Å (of which 1 O is now 2.36 Å away), and lies 0.6 Å off the site, and one O atom has moved 1.5 Å off its site.", "The defect's own relaxation in HSE06 gained 0.06 eV at +3, 0.06 eV at +2, 0.03 eV at +1, 0.03 eV at 0 and 0.01 eV at −1.", "The following capture's numbers are only for information, and aren't settled, since one of its two states isn't counted as stable. At a charge of 0 the defect can capture an electron from the conduction-band bottom, which frees 4.16 eV. The atoms then move, by 2.8 amu^½ Å in mass-weighted distance, and give 1.61 eV to phonons, so the emission peaks at 2.55 eV. Of that relaxation, 0.40 eV is the correction for the cell's size, mostly for the ions' polarisation beyond it. The motion and its forces are only those within the cell. By the forces that set off that motion, the phonons' mean energy is 56 meV, and so the Huang–Rhys factor is 29. That makes the band 0.71 eV wide at half its height in the cold, and 0.79 eV at 300 K. The two states' parabolas cross 1.0 eV up, which is the classical barrier to capture without light. Any error in HSE06's gap passes into these energies. This capture is at the level (0/−1), 0.99 eV above the valence-band top and 4.16 eV below the conduction-band bottom. That isn't among the levels above, since the state at a charge of 0 misses being stable by 0.27 eV where it comes nearest. In that state, with one unpaired electron and 77% of the atoms' spin on one O, it has 6 O at 1.83 to 2.10 Å, where Nb had 6 O at 1.88 to 2.10 Å."]}, "run_times": {"this_property": ["Our DFT code, r²SCAN single point (10 atoms, 98 k-points): 5 s on 4 vCPUs (AMD EPYC).", "Our DFT code, HSE06 single point with band energies (10 atoms, 4×4×4 k-mesh, bands at 6 k-points): 18 s on 16 vCPUs (AMD EPYC).", "Our DFT code, r²SCAN single point with band energies (10 atoms, 6×6×6 k-mesh, bands at 4 k-points): 12 s on 4 vCPUs (Intel Xeon Platinum 8488C).", "Our DFT code, r²SCAN DFPT Γ-point phonons, permittivity and Born charges with their ground state (10 atoms, 98 k-points, further k-points of its own for the field's response): 14 s on 16 vCPUs (AMD EPYC).", "pydefect, finite-size charge corrections, 47 runs: 1 to 4 s each on 4 vCPUs, summing to 1.9 min.", "Its runs, timed or not, include those on the perfect crystal, and the semilocal search for the defect's structures."]}}